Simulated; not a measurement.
{"formula": "Sc3Co4Ga2", "space_group": "C2/m", "property": "plasma frequency and Fermi velocity", "method": {"name": "r²SCAN", "program": "The DFT code and BoltzTraP2 26.3.1", "known_error": "In our tests on 28 metals, its plasma frequencies missed the measured ones by 13% in the median and were mostly too high, most of all in the magnets Fe and FeSn, at 1.7 and 2.6 times the measured."}, "notes": ["BoltzTraP2 interpolated the bands from 1063 irreducible k-points. The sums over the Fermi surface are at 300 K, without spin–orbit coupling. The plasma frequency is Drude's, unscreened. All electrons are taken to have one mean free path λ, which isn't calculated. Correlations that make electrons heavier are left out.", "These are the figures of the magnetic order that is given, and can change much with that order.", "The remaining notes are on the crystal's structure and ground state.", "r²SCAN puts the magnetic metals Cr, Fe and Co too low in energy beside many of their compounds, so one that has been made can seem unstable, most of all where that element is among its competing phases.", "r²SCAN can give a metal moments that are too large, or that the real one lacks, and can choose the wrong order."], "structure": {"cell": {"a": 9.18, "b": 4.107, "c": 7.814, "beta": 101.47}, "sites": [["Sc", "2a", 0, 0, 0], ["Sc", "4i", 0.3785, 0, 0.6163], ["Co", "4i", 0.0846, 0, 0.6274], ["Co", "4i", 0.2521, 0, 0.9216], ["Ga", "4i", 0.3042, 0, 0.2394]], "relaxed_in": "r²SCAN", "starting_structure": "a calculated one from the Alexandria database"}, "values": {"plasma_frequency_eV": 2.97, "rms_fermi_velocity_1e5_m_per_s": 2.96, "resistivity_times_mean_free_path_1e-16_ohm_m2": 19.3, "lowest_plasma_frequency_eV": 2.06, "highest_plasma_frequency_eV": 4.03, "resistivity_times_mean_free_path_along_best_axis_1e-16_ohm_m2": 11.6, "resistivity_times_mean_free_path_along_worst_axis_1e-16_ohm_m2": 32.7, "spin_polarisation_of_current_percent": 45}, "ground_state": {"method": "r²SCAN", "program": "dft", "energy_above_hull_meV_per_atom": 142, "magnetic_order": "ferromagnetic"}, "notes_on_the_results": {"notes": ["The plasma frequency is 4.03 eV along b, 2.43 at 15° from [101] and 2.06 at 6° from [10−1], with a root mean square of 2.97.", "The resistivity times λ is 11.6 × 10⁻¹⁶ Ω m² along b, 26.2 at 13° from the normal to the bc plane and 32.7 at 13° from c, with a harmonic mean of 19.3.", "The mean plasma frequency is 2.52 eV for the majority spin and 1.56 eV for the minority spin, which add in squares. In these sums the two spins have 0.22 and 0.40 states per eV and atom, with root-mean-square velocities of 4.22 and 1.94 × 10⁵ m/s. With one relaxation time, the current's spin polarisation is 45%, in favour of the majority spin."]}, "run_times": {"this_property": ["r²SCAN single point with band energies, 6 runs (9 atoms, 768 k-points, spin-polarised): from 25 s (bands at 531 k-points) to 70 s (bands at 320 k-points) on 16 vCPUs, summing to 4.3 min.", "BoltzTraP2, band interpolation and Boltzmann transport, 3 runs (9 atoms): from 4 s (13 bands, 163 irreducible k-points) to 9 s (14 bands, 1,063 irreducible k-points) on 4 vCPUs (AMD EPYC), summing to 18 s.", "Together these used 70 vCPU-minutes."]}}